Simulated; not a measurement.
{"formula": "Fr3Fe2Br8", "space_group": "Cm", "property": "magnetic ordering temperature, exchange couplings and magnons", "method": {"name": "r²SCAN+U+rVV10 (U = 2.5 eV on Fe) fit to collinear orders' energies, with a classical Monte Carlo", "program": "The DFT code and UppASD 6.0.2", "known_error": "On oxides and fluorides with a U it was mostly too low, and came within a quarter of the measured ordering temperature for 7 of 9 in our first test but only 1 of 11 in a second, where it gave 0.1 to 2 times the measured one, and it was far too high for a ferromagnetic iodide."}, "notes": ["These values belong to the calculated collinear order, which may well not be the real one, and another order would have others.", "The couplings are from the energies of collinear orders, with the relaxed crystal held. 20 runs were made, in cells of up to 26 atoms. The k-meshes have 24 to 48 points.", "The model leaves out anisotropy, which can hold a collinear order against a small gain.", "The Curie–Weiss temperature is much rougher than an ordering temperature, and can have the wrong sign where couplings compete.", "A coupling's neighbours are the number of such pairs that an atom of its first site has, on average.", "With a U the couplings and magnons may still be too strong. Classical spins order too low, which can hide that in the temperature.", "An element's sites are numbered as they come in the structure.", "The values leave out spin–orbit coupling.", "The remaining notes are on the crystal's structure and ground state.", "Nearly all the compounds of Fr from which the hull is built are copies of like elements' compounds, so a missing competing phase is likelier than usual.", "In our tests on five chlorides and bromides, the gap in r²SCAN with a U was up to 1.5 eV too narrow.", "r²SCAN+U+rVV10 can choose the wrong magnetic order, or give one to a crystal that really has none.", "With a U, an order of the d orbitals can distort a crystal far more than it really does."], "caution": "Some of these results are doubtful; see the notes after them.", "structure": {"cell": {"a": 13.268, "b": 7.6, "c": 10.796, "beta": 113.15}, "sites": [["Fr", "2a", 0, 0, 0], ["Fr", "2a", 0.1832, 0, 0.5991], ["Fr", "2a", 0.4104, 0, 0.2486], ["Fe", "2a", 0.6187, 0, 0.844], ["Fe", "2a", 0.7951, 0, 0.3945], ["Br", "2a", 0.4686, 0, 0.9088], ["Br", "2a", 0.5627, 0, 0.6096], ["Br", "2a", 0.8986, 0, 0.6389], ["Br", "2a", 0.9298, 0, 0.2909], ["Br", "4b", 0.1758, 0.2463, 0.3025], ["Br", "4b", 0.2267, 0.2476, 0.9303]], "relaxed_in": "r²SCAN+U+rVV10 (U = 2.5 eV on Fe)", "starting_structure": "a guess, made by putting other elements into another crystal's structure, with its cell estimated from like compounds, by learned potentials and a fit to DFT's volumes"}, "values": {"curie_temperature_K": null, "mean_field_temperature_K": null, "curie_weiss_temperature_K": -29, "model_keeps_the_order": false, "magnon_bandwidth_meV": null, "mean_spins_with_what_they_induce_μB": {"Fe1": 5.0, "Fe2": 4.0}, "chief_couplings": [{"pair": "Fe1–Fe2", "distance_Å": 6.16, "neighbours": 1, "J_meV": 0.19}, {"pair": "Fe1–Fe1", "distance_Å": 7.6, "neighbours": 2, "J_meV": -2.15}, {"pair": "Fe1–Fe1", "distance_Å": 7.65, "neighbours": 4, "J_meV": -1.87}, {"pair": "Fe2–Fe2", "distance_Å": 7.6, "neighbours": 2, "J_meV": -0.4}, {"pair": "Fe2–Fe2", "distance_Å": 7.65, "neighbours": 4, "J_meV": -0.17}]}, "ground_state": {"method": "r²SCAN+U+rVV10", "program": "dft", "energy_above_hull_meV_per_atom": 41, "magnetic_order": "ferromagnetic", "kind_of_order_is_decided_in_this_method": false}, "notes_on_the_results": {"notes": ["They are fitted to E = −Σ J e·e over pairs of unit vectors, so a positive J favours parallel spins. There are 7 couplings, out to 7.6 Å, which take in those of longer bonds. Of the couplings, 2 are too small to tell from none, and taken as none. The fit misses the energies by 0.09 meV per spin, where those energies span 4.9 meV per spin. So large a misfit could hide weak couplings that matter, so the results are rough. One of the orders lies 4.5 meV per spin below the calculated order.", "All of one atom's couplings add up to: Fe1 −11.6, Fe2 −1.28 meV.", "Cooled in UppASD, the model ends in a spiral or canted state, 5.0 meV per spin below this order. In that state the Fe1–Fe1 pairs at 7.60 Å that are parallel in this order have a mean cosine of −0.60, and the Fe1–Fe1 pairs at 7.65 Å that are parallel in this order have a mean cosine of −0.44.", "In a classical Monte Carlo (UppASD) the cooled state orders at 7.0 K, against 23 K in mean field. Since that state isn't the collinear order that was calculated, neither of its temperatures is given as a value. In one direction its order has next to no stiffness, since its layers or chains are hardly coupled or since couplings cancel, and a lone layer or chain of such spins never quite orders. So the Monte Carlo's figure is only an estimate: the temperature at which the order spreads across the finite sample that was simulated, or across one of its layers. Whether and where the real crystal orders would depend on its anisotropy and on quantum fluctuations, which are left out.", "With the same couplings, quantum spins that all had one S would have mean-field and Curie–Weiss temperatures (S + 1)/S times as large as these classical ones. But the model's moments differ in size, and if the real spins do too, no such factor holds.", "The remaining notes are on the crystal's structure and ground state.", "The crystal's relaxation began in space group R-3m with 13 atoms in the primitive cell, and didn't keep that symmetry.", "The magnetic order is undecided, since the lowest states are too close to rank with confidence."]}, "run_times": {"this_property": ["r²SCAN+U+rVV10 single point, 20 runs (spin-polarised): from 83 s (13 atoms, 48 k-points) to 5.0 min (26 atoms, 24 k-points) on 16 vCPUs, summing to 64 min.", "UppASD, classical Heisenberg Monte Carlo temperature scan with the model's ground state (2 spins and 7 couplings per cell, supercells of some thousands of spins): 74 s on 16 vCPUs (AMD EPYC).", "Together these used 17 vCPU-hours."]}}